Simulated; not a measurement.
{"formula": "ZnAl2Te4", "space_group": "I-4", "property": "point defect", "of": {"defect": "Te on Zn's site"}, "method": {"name": "r²SCAN+rVV10 supercell at one k-point, searched from several starting structures in PBEsol, corrected for its size, and set against HSE06's band edges", "program": "VASP 6.6.1, with our DFT code for the band edges and the permittivity, and pydefect 0.10.1 for the correction", "known_error": "This sort of defect wasn't checked systematically, but donors' levels deeper than 0.1 eV were 0.4 eV from measured ones on average, and anion vacancies' 0.6 eV; formation energies were 0.5 eV off for Schottky and Frenkel pairs, nearly all in halides, and a like calculation of neutral oxygen vacancies was 0.8 eV off."}, "notes": ["Charges from +4 to −2 were calculated, in a supercell of 56 atoms whose images lie 12.0 Å apart. There, at one mean-value k-point, away from Γ, VASP relaxed 28 defect structures with PBEsol, and then, with r²SCAN+rVV10, the best at each charge that the defect held. A relaxation stops, often at its first step in the second functional, once it is predicted to gain under 4 meV more in the first or 8 meV in the second, and that gain is counted. One that runs out of steps may have up to 50 meV left. The size correction (after Kumagai and Oba) uses a static permittivity of 9.6 to 9.8 by axis.", "The remaining notes are on the crystal's structure and ground state.", "The gap in r²SCAN+rVV10 is typically 20 to 30% too narrow, by our tests.", "With spin–orbit coupling a gap in r²SCAN+rVV10 is usually too narrow, so it needn't be nearer the real one than the gap without."], "caution": "Some of these results are doubtful; see the notes after them.", "values": {"host_band_gap_eV": 2.44, "stable_charges": [2, 1, 0, -1, -2], "transition_levels": [{"charges": "+2/+1", "above_valence_band_eV": 0.19, "below_conduction_band_eV": 2.25}, {"charges": "+1/0", "above_valence_band_eV": 0.66, "below_conduction_band_eV": 1.79}, {"charges": "0/-1", "above_valence_band_eV": 1.49, "below_conduction_band_eV": 0.95}, {"charges": "-1/-2", "above_valence_band_eV": 1.55, "below_conduction_band_eV": 0.9}], "formation_energy_with_fermi_level_at_valence_band_top_eV": {"+2": 0.56, "+1": 0.75, "0": 1.4, "-1": 2.9, "-2": 4.44}, "formation_energy_with_fermi_level_in_mid_gap_eV": 1.4, "growth_for_these_energies": {"favours_the_defect": "most", "chemical_potentials_from_elements_at_0_K_eV": {"Te": 0.0, "Zn": -1.18}, "in_equilibrium_with": ["solid Al₂Te₅ from the Materials Project"]}, "opposite_growth": {"chemical_potentials_from_elements_at_0_K_eV": {"Te": -0.93, "Zn": -0.14}, "in_equilibrium_with": ["elemental Al", "solid ZnTe from the Materials Project"], "adds_to_formation_energy_eV": 1.98}, "unpaired_electrons": {"+2": 0, "+1": 1, "0": 0, "-1": 1, "-2": 0}, "capture_of_a_carrier": {"charge_before": -1, "captures": "hole", "zero_phonon_line_eV": 1.49, "relaxation_energy_eV": 0.67, "mean_phonon_energy_meV": 13, "huang_rhys_factor": null, "classical_barrier_to_nonradiative_capture_eV": 0.25, "emission_peak_if_radiative_eV": 0.82, "emission_width_at_300_K_eV": 0.44}}, "structure": {"cell": {"a": 6, "c": 11.829}, "sites": [["Zn", "2a", 0, 0, 0], ["Al", "2b", 0, 0, 0.5], ["Al", "2c", 0, 0.5, 0.25], ["Te", "8g", 0.2349, 0.2617, 0.6328]], "relaxed_in": "r²SCAN+rVV10", "starting_structure": "a calculated one from the Materials Project"}, "ground_state": {"method": "r²SCAN+rVV10", "program": "our DFT code", "energy_above_hull_meV_per_atom": 0, "magnetic_order": "none"}, "notes_on_the_results": {"notes": ["Aligned by the mean electrostatic potential, HSE06's valence-band top lies 0.26 eV below r²SCAN+rVV10's, and its conduction-band bottom 0.15 eV above r²SCAN+rVV10's, whose gap is 2.04 eV with the supercell's settings. These values leave out spin–orbit coupling, which narrows the ground state's gap by 0.27 eV. Unless it is said below, a deep level stays put while those edges move, so its depth changes by that edge's shift.", "At a charge of +2, it has 4 Te at 2.93 to 3.01 Å, where Zn had 4 Te at 2.65 Å. At a charge of +1, with one unpaired electron and 84% of the atoms' spin on two Te, it has 4 Te at 2.90 to 3.35 Å, where Zn had 4 Te at 2.65 Å, and lies 0.7 Å off the site. At a charge of 0, it has 3 Te at 2.88 to 2.92 Å, where Zn had 4 Te at 2.65 Å (of which 1 Te is now 3.67 Å away), and lies 1.0 Å off the site. At a charge of −1, with one unpaired electron and 81% of the atoms' spin on two Te, it has 3 Te at 2.86 to 3.31 Å and 1 Al at 2.96 Å, where Zn had 4 Te at 2.65 Å (of which 1 Te is now 3.67 Å away), and lies 1.3 Å off the site, and one Te atom has moved 0.8 Å away from the defect's site, and two Te have formed a bond of 3.31 Å. At a charge of −2, it has 2 Al at 2.80 Å and 2 Te at 2.85 to 3.00 Å, where Zn had 4 Te at 2.65 Å (of which 2 Te are now 3.66 to 3.72 Å away), and lies 1.5 Å off the site, and one Te atom has moved 1.1 Å away from the defect's site, and two Te have formed a bond of 3.17 Å.", "At a charge of −1 the defect can capture a hole from the valence-band top, which frees 1.49 eV. The atoms then move, by 18.3 amu^½ Å in mass-weighted distance, and give 0.67 eV to phonons, so the emission peaks at 0.82 eV. Of that relaxation, 0.04 eV is the correction for the cell's size, mostly for the ions' polarisation beyond it. The motion and its forces are only those within the cell. By the forces that set off that motion, the phonons' mean energy is 13 meV, and so the Huang–Rhys factor is 51. That makes the band 0.22 eV wide at half its height in the cold, and 0.44 eV at 300 K. The two states' parabolas cross 0.25 eV up, which is the classical barrier to capture without light. Any error in HSE06's gap passes into these energies. Stiff modes rule the phonons' mean energy, and far softer ones the atoms' motion, so that Huang–Rhys factor can't be trusted. In our tests in GaN, this method's emission peaks were 0.15 to 0.9 eV too low.", "That near the valence-band top, and at so high a charge, (+2/+1) may not lie in the gap at all, given the error of the correction for the cell's size.", "With the Fermi level less than 0.22 eV below the conduction-band bottom its energy is below zero, so it would form until it had pushed the Fermi level back.", "The level (+2/+1) lies inside r²SCAN's own valence band, and would leave the gap if it moved with that edge to HSE06's. The charge −1 is stable by only 0.03 eV, which is within this method's error, so it may not be stable at all. Only the nearest neighbours are listed, so longer bonds may be left out. HSE06 often makes so wide a gap too narrow, by a few tenths of an eV or, in the widest, by over 2 eV, so levels may lie further from one edge or both than is given, and one just inside the true gap may be missed. The edges' error also passes into the formation energies of charged states, and of those with a shallow or localised carrier."]}, "run_times": {"this_property": ["Our DFT code, r²SCAN single point, 2 runs (7 atoms): 8 s (4×4×4 k-mesh) and 13 s (200 k-points) on 4 vCPUs (AMD EPYC).", "Our DFT code, r²SCAN single point with band energies, 3 runs (7 atoms): from 8 s (5×5×5 k-mesh, bands at 4 k-points) to 15 s (4×4×4 k-mesh, bands at 62 k-points) on 4 vCPUs (AMD EPYC), summing to 37 s.", "Our DFT code, HSE06 single point with band energies (7 atoms, 4×4×4 k-mesh, bands at 2 k-points): 48 s on 16 vCPUs (AMD EPYC).", "Our DFT code, r²SCAN DFPT Γ-point phonons, permittivity and Born charges with their ground state (7 atoms, 75 k-points, 7×7×7 k-mesh for the density and further k-points of its own for the field's response): 44 s on 16 vCPUs (AMD EPYC).", "pydefect, finite-size charge corrections, 27 runs: 2 to 3 s each on 4 vCPUs (AMD EPYC), summing to 63 s.", "Its runs, timed or not, include those on the perfect crystal, and any on an element, but not those behind its hull of competing phases."]}}